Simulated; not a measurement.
{"property": "adsorption energy beyond DFT", "adsorbate": "AlCl3", "adsorbate_name": "aluminium trichloride", "adsorbate_formula": "AlCl3", "surface": "bare Cu(111)", "series": ["Adsorption of the methylaluminium chlorides on bare Cu(111), changing the number of Cl", "Adsorption of compounds of Al on bare Cu(111), changing the ligands", "Adsorption of the compounds MCl3 on bare Cu(111), changing the central atom M", "Adsorption of AlCl3 on the close-packed faces of bare metals, changing the metal", "Adsorption of AlCl3 on bare Cu, changing the face", "Adsorption of AlCl3 on the metals, nitrides and oxides that meet in selective deposition, changing the surface"], "definition": "The energy of the slab with one adsorbate, less those of the relaxed clean slab and the free adsorbate, so that a negative one means binding. It has no zero-point, thermal or spin–orbit term.", "slab": "The slab was cut from the bulk crystal, with 4 atomic layers. The lowest 2 are held at the bulk's places. Its cell has 64 Cu, and one adsorbate on one side, which is 1.14 per nm².", "structures": "A value beyond DFT is from single points on r²SCAN+rVV10's lattice and structures, and not at its own minimum. The structure with the adsorbate is the lowest found in which it stays whole, from poses that learned potentials proposed. Its Al is bonded to 3 Cu of the surface; 2 of its Cl are each bonded to 1 Cu of the surface.", "methods": {"RPA": "Exact exchange and the RPA's correlation on PBEsol's orbitals, with PAW, cutoffs of 570 eV for the orbitals and 200 eV for the response, and the DFT code's own corrections for that cutoff and for the mesh. It takes the whole slab, without spin, in a cell 22 Å high, with a shifted 2×2 mesh, and the free adsorbate in a box. The slab has Fermi–Dirac smearing of 0.1 eV.", "the functionals": "Plane-wave PAW DFT, with a dipole correction and Gaussian smearing of 0.2 eV, extrapolated to none. r²SCAN+rVV10 relaxed the slabs at a cutoff of 570 eV with a shifted 2×2 mesh, and their energies are single points with a shifted 4×4 mesh. rev-vdW-DF2 and vdW-DF2 each relaxed the lowest structure and its references again, with no search of its own (so a looser form may be lower in it) and with the slab scaled to its own lattice, at 510 eV (570 for vdW-DF2). The free adsorbate is in a box, at Γ with 0.01 eV of smearing. The DFT code's cutoffs are the middle of a smooth edge, and its single points have its search for lower electronic states. The slab's runs have no spin."}, "known_errors": {"beyond DFT": "This sort of face and adsorbate is unchecked against measurements. Against 16 measured energies of NH₃ and small organic molecules on Cu, Ag, Au and Pt, RPA erred by 0.12 eV (18%) on average, and missed our marks for changes between like cases; r²SCAN+rVV10 erred by 0.22 eV (31%) in the same cases. In tests of convergence alone, a finer mesh or a higher response cutoff moved the RPA by 0.01 eV (1%) on average.", "the functionals": "Against 16 measured energies of NH₃ and small organic molecules on Cu, Ag, Au and Pt, r²SCAN+rVV10 failed our check. It missed them by 0.22 eV on average (31% of their mean), always binding too strongly, and changes between like cases by 0.22 eV (42%). The other methods' errors in the energies were 11% in rev-vdW-DF2, 34% in vdW-DF2 and 55% in RPBE (4 cases). None of those adsorbates had Al or Cl. Against the RPA on its own structures, on Cu, Ru, Mo and TiN, r²SCAN+rVV10 bound molecules more strongly by 0.42 eV on average (44%, in 38 cases), and atoms and radicals by 0.45 eV (12%, in 17). rev-vdW-DF2 did so by 21% and 13%. In 70 random cases, two searches that were at least as thorough as this one differed by over 0.05 eV in five (by up to 1.2 eV, or about 50%), and in a sixth only one of them found a minimum with the molecule whole. So a lower structure is missed in a few per cent or more. In 25 cases, 1.3 to 2 times the area moved the energy by 0.02 eV on average (1%), and 0.19 at most. On ten metallic faces two more held layers moved CO's and O's energies by 0.06 eV on average (2%), and by 0.13 at most."}, "notes": ["The energies count from a single molecule, but its vapour can be largely dimers or larger clusters, from which it would bind less strongly."], "adsorption_energy_eV": {"RPA": -1.02, "r²SCAN+rVV10": -1.62, "rev-vdW-DF2": -1.29, "vdW-DF2": -0.71}, "agreement": "All the methods agree on the sign.", "structure": {"about": "In Å, from the slab's nearest atom, with z along the outward normal.", "cell_ang": [[10.07, 0.0, 0.0], [-5.035, 8.721, 0.0], [0.0, 0.0, 27.0]], "adsorbate": ["Al 0.97 0.55 2.20", "Cl 1.17 2.70 2.60", "Cl -0.55 -0.36 3.35", "Cl 2.95 -0.31 2.61"], "nearest_atoms_of_the_slab": ["Cu 0.00 0.00 0.00", "Cu 1.25 2.20 0.13", "Cu 2.53 -0.01 0.12", "Cu 0.00 4.38 0.03", "Cu 3.79 -2.19 0.04", "Cu 5.06 0.01 0.04", "Cu 2.53 4.38 0.04", "Cu 1.25 -2.19 0.04", "Cu -1.27 2.18 0.04", "Cu 3.81 2.20 0.03", "Cu -1.26 -2.18 0.05", "Cu -2.51 0.01 0.05"]}, "run_times": ["the RPA on PBEsol's orbitals, in the DFT code, 2 runs (64 to 68 atoms): 107 to 110 s each on one H200.", "the RPA on PBEsol's orbitals, for the free adsorbate, in the DFT code (4 atoms): 21 s on one H100."]}